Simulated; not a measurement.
{"formula": "CsKSnSeS2", "space_group": "C2/m", "property": "effective masses", "method": {"name": "r²SCAN+rVV10 without spin–orbit coupling or phonons, as the bare bands' conductivity masses, averaged over each edge's carriers at 300 K", "program": "The DFT code and BoltzTraP2 26.3.1", "known_error": "In our tests against HSE06 with spin–orbit coupling, r²SCAN's mean masses were 8% off for the electrons of 12 semiconductors and 13% off for the holes of nine, which were mostly too light."}, "notes": ["A carrier's mass is the harmonic mean over directions.", "The distance to the next band is the least at one k-point, among the states within 0.1 eV of the edge.", "Spin–orbit coupling on its heavy atoms can change the masses markedly.", "Coordinates of k are in the reciprocal axes of the conventional cell.", "The remaining notes are on the crystal's structure and ground state.", "The gap in r²SCAN+rVV10 is typically 20 to 30% too narrow, by our tests."], "structure": {"cell": {"a": 14.072, "b": 7.042, "c": 10.236, "beta": 127.69}, "sites": [["Cs", "4i", 0.2027, 0, 0.8342], ["K", "4i", 0.4212, 0, 0.6336], ["Sn", "4i", 0.1294, 0, 0.1973], ["Se", "4i", 0.1237, 0, 0.4326], ["S", "4g", 0, 0.2568, 0], ["S", "4i", 0.3168, 0, 0.2514]], "relaxed_in": "r²SCAN+rVV10", "starting_structure": "a calculated one from the Open Quantum Materials Database"}, "values": {"electron_mass_mₑ": 0.65, "electron_masses_by_direction_mₑ": {"along b": 0.54, "at 14° from c": 0.59, "at 14° from the normal to the bc plane": 0.97}, "electron_density_of_states_mass_mₑ": 0.62, "effective_density_of_conduction_states_at_300_K_per_cm3": 1.2e+19, "conduction_bottom_at": "Γ", "distance_to_the_next_conduction_band_eV": 0.16, "hole_mass_mₑ": 2.5, "hole_masses_by_direction_mₑ": {"along b": 1.2, "at 5° from the normal to the ab plane": 2.7, "at 5° from a": 43}, "hole_density_of_states_mass_mₑ": 4.1, "effective_density_of_valence_states_at_300_K_per_cm3": 2.1e+20, "valence_top_at": "zone-boundary point k = (1, 0, 0)", "distance_to_the_next_valence_band_eV": 0.05}, "ground_state": {"method": "r²SCAN+rVV10", "program": "dft", "energy_above_hull_meV_per_atom": 0, "magnetic_order": "none"}, "notes_on_the_results": {"notes": ["The remaining notes are on the crystal's structure and ground state.", "The crystal's relaxation began in space group P-1 with 12 atoms in the primitive cell, and ended within 0.03 Å of the higher symmetry of space group C2/m."]}, "run_times": {"this_property": ["r²SCAN+rVV10 single point with band energies, 5 runs (12 atoms, 36 k-points): from 7 s (bands at 71 k-points) to 37 s (bands at 320 k-points) on 16 vCPUs, summing to 1.7 min.", "BoltzTraP2, band interpolation and Boltzmann transport (12 atoms, 7 bands, 599 irreducible k-points): 7 s on 4 vCPUs (AMD EPYC).", "Together these used 28 vCPU-minutes."]}}